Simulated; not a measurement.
{"formula": "YPtCuGe2", "space_group": "I-4m2", "property": "optical response and colour of a metal", "method": {"name": "r²SCAN", "program": "dft", "known_error": "In our tests on 21 metals, its reflectance near 633 nm missed the measured one by 4 percentage points in the median, but by 19 to 28 in copper, TiN and AuAl₂, and in an earlier test by 38 in VN."}, "notes": ["The spectrum is that of independent particles, without local fields or spin–orbit coupling. The free electrons' damping isn't calculated, but taken as 0.1 eV. The transitions between bands are smeared by 0.1 eV, and their lifetimes, which would smooth peaks and dips, are left out.", "A reflectance is a flat surface's at normal incidence, and the colour is that of its mirror reflection in daylight. They and ε are means over polarisations. The film is free-standing and has that mean ε, and the sunlight is AM1.5G. The sphere is far smaller than the wavelength, and a value for a range is a mean over photon energy. The dip is the lowest clear local minimum from 390 to 750 nm, and its place is only rough.", "r²SCAN puts the filled d bands of Cu too high, so any transitions from them begin too low, in a true metal by some tenths of an eV.", "The lowest plasmon is taken as the first energy at which ε₁ rises through zero with an ε₂ under 2, or under 5 if that zero is sharp. The strongest peak of energy loss can lie far higher. Over 8 eV ε₁ often grazes zero, so the plasmon can be many eV wide, and another zero could have counted. Its energy hasn't been tested against measurement."], "structure": {"cell": {"a": 4.125, "c": 10.308}, "sites": [["Y", "2a", 0, 0, 0], ["Pt", "2c", 0, 0.5, 0.25], ["Cu", "2d", 0, 0.5, 0.75], ["Ge", "4e", 0, 0, 0.3819]], "relaxed_in": "r²SCAN", "starting_structure": "a calculated one from the Alexandria database"}, "values": {"unscreened_plasma_energy_of_free_electrons_eV": 5.21, "least_unscreened_plasma_energy_over_polarisations_eV": 4.66, "polarisation_of_plasmon_and_onset": "along c", "lowest_plasmon_eV": 15.82, "interband_onset_eV": null, "reflectance_percent": {"450 nm": 44, "550 nm": 46, "633 nm": 50, "650 nm": 51}, "permittivity_at_633_nm": {"ε1": -0.53, "ε2": 16}, "dip_in_reflectance": {"wavelength_nm": 720, "reflectance_percent": 47}, "interband_ε2": {"0.5 eV": 27, "0.75 eV": 26, "1 eV": 32, "1.25 eV": 17, "1.5 eV": 12, "2 eV": 14, "3 eV": 12, "5 eV": 8.3}, "plasmonic_quality_−ε1/ε2_at_633_nm": 0.03, "colour_CIELAB": {"L*": 74, "a*": 3, "b*": 3, "C*": 4}, "sunlight_absorbed_by_an_opaque_piece_percent": 45, "daylight_through_a_10_nm_film_percent": 33, "width_of_hyperbolic_range_eV": 0.0, "absorption_of_a_small_sphere_in_water_um2_per_um3": {"400 to 700 nm": 17, "700 to 1350 nm": 7.5}, "mean_interband_ε2_from_800_to_2500_nm": 23}, "ground_state": {"method": "r²SCAN", "program": "dft", "energy_above_hull_meV_per_atom": 18, "magnetic_order": "none"}, "notes_on_the_results": {"notes": ["The free electrons' plasma energy is 5.21 eV (4.7 across c and 6.2 along c). The plasmon is given for light polarised along c, where the crystal conducts best. That polarisation's ε₁ first rises through zero at 3.65 eV, but with an ε₂ of 8.8 that is too damped to count as a plasmon. The lowest zero that is sharp, or has little loss, is the plasmon at 15.82 eV.", "Up to 8 eV, the mean ε₂ of the transitions between bands has local peaks of 32 at 1.0 eV and 16 at 1.9 eV. For light polarised along c, the ε₂ of the transitions between bands is already over 1 at 0.3 eV, the lowest energy that is looked at, so no onset is given. A clear window, in which it stays under 1 just above the plasmon, is looked for only where the plasmon lies under 5 eV.", "At 633 nm, depending on the polarisation, it reflects 50% across c and 52% along c, a contrast of 2 points.", "The absorption of a small sphere of it in water has no strong, clear peak between 0.5 and 5 eV, but rises to 49 μm² per μm³ by 5 eV. The sphere's plasmon needs ε₁ near −3.5 and a small ε₂.", "From 1.97 eV to 3.64 eV, ε₁ is negative for one polarisation and positive for another, and that is the widest of several such stretches. But to count as hyperbolic it has to be larger in size than ε₂ in both, and no such range is 0.05 eV wide. Within that stretch it comes nearest at 2.29 eV, where ε is 2.0 + 13i across c and −2.1 + 13i along c."]}, "run_times": {"this_property": ["r²SCAN single point with independent-particle optics (5 atoms, 864 k-points, 76 bands, k·p interpolation between the k-points): 56 s on 4 vCPUs (AMD EPYC)."]}}